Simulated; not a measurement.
{"material": "amorphous Ba₀.₇Si₀.₃O₁.₃ on GaN", "family": "amorphous insulators on GaN and silicon carbide", "design": {"channel": "GaN", "host": "Ba", "guest": "Si", "share": 0.3, "nitrogen": 0}, "what": "one cell of amorphous Ba₀.₇Si₀.₃O₁.₃", "formula": "Ba30O56Si13", "method": "Quenched from the melt with the learned potential PET-MAD, which also gave the vibrations, and relaxed with its cell in r²SCAN (our DFT code). The gap with vibrations is from one snapshot, so its difference from the gap at rest is noisy. A gap is at Γ. It passes over one filled level for every 20 anions, and up to as many empty ones that are spread over fewer than ten atoms. Our DFT code is version 0.2.0, and VASP is version 6.6.1, in our patched build r10. PET-MAD gives forces in two ways, as the gradient of its energy and by a quicker direct prediction, which needn't agree with it. This cell was quenched with the gradient, and the glasses in the method's own check against measurements with the direct forces. The optical permittivity is from r²SCAN in VASP.", "check_against_measurements": {"summary": "Barriers for holes were compared with 18 photoemission values from three groups, mostly of simple oxides on GaN. A change of insulator within one group's values was 0.63 eV off, against 1.03 eV for predicting no change, but among the metal oxides alone it was hardly better than predicting no change. Barriers for electrons failed the same check (1.6 eV off, no better than no change), and oxynitrides, the interface's own dipole and the other properties are unchecked.", "properties": {"barrier for holes": {"bar": "missed, with an error in a change of 0.63 eV, where 0.5 was allowed and predicting no change gives 1.03", "least_change_taken_as_resolved": "0.65 eV"}}, "failed": {"barrier for electrons": "an error in a change of 1.63 eV, against a bar of 0.50 and 1.60 for predicting no change"}}, "known_limit": "Against 12 measured cases on GaN and SiC, ten of this method's conduction edges were within about 0.8 eV, as often high as low. MgO's was about 3 eV too low, and that of an oxide of Al and Ti 1.5 eV too high. So a change in the barrier for electrons between insulators was no better than predicting none.", "caveats": ["By our own rule, a cell is partly crystallised if its cations' strongest Bragg peak is over half a perfect crystal's. Glassy ones have 0.15 to 0.4 of it, and some lie between.", "The hybrid's gaps of these glasses can miss those of real films by about 2 eV either way. Silica's is 9.9 eV against a measured 8.9 (Afanas'ev and Stesmans, 2000), and MgO's barriers on GaN are 2.3 eV for holes and 0.1 for electrons, against a measured 1.2 and 2.8 (Supardan and colleagues, 2019)."], "quench_ps": 13.8, "partly_crystallised": false, "density_g_cm3": 4.671, "optical_permittivity_zz": 3.014, "gap_ev": {"r2scan": 3.373, "hse06": 4.306, "dielectric_dependent_pbe0": 5.73, "dielectric_dependent_pbe0_with_vibrations": 5.489}, "cations": {"Ba": {"anions_around": 6.133, "median_bond_angstrom": 2.733}, "Si": {"anions_around": 4.0, "median_bond_angstrom": 1.638}}, "largest_force_left_ev_angstrom": 0.099, "structure_from_learned_potential": {"lattice_angstrom": [[12.398, 0.0, 0.0], [0.0, 12.398, 0.0], [0.0, 0.0, 12.398]], "sites_fractional": [["O", 0.3683, 0.2315, 0.0251], ["Ba", 0.2225, 0.0804, 0.3649], ["O", 0.0339, 0.997, 0.7205], ["O", 0.0281, 0.2791, 0.2445], ["Ba", 0.0268, 0.0962, 0.9266], ["Si", 0.0754, 0.3182, 0.359], ["O", 0.3481, 0.2854, 0.6686], ["Ba", 0.4483, 0.9257, 0.5873], ["O", 0.5415, 0.3442, 0.3643], ["O", 0.4376, 0.0906, 0.7103], ["Ba", 0.3585, 0.7002, 0.8176], ["O", 0.4361, 0.5764, 0.9695], ["Si", 0.7871, 0.9528, 0.942], ["O", 0.0304, 0.4413, 0.3891], ["O", 0.3405, 0.9171, 0.2909], ["Ba", 0.4386, 0.7274, 0.3653], ["Ba", 0.0422, 0.3971, 0.0821], ["Ba", 0.5738, 0.7619, 0.0218], ["O", 0.8292, 0.4384, 0.0998], ["Ba", 0.3803, 0.297, 0.2402], ["O", 0.1564, 0.2468, 0.9983], ["O", 0.3121, 0.5769, 0.4636], ["Si", 0.7869, 0.5138, 0.9908], ["Ba", 0.1777, 0.5744, 0.3034], ["O", 0.0781, 0.6142, 0.1098], ["O", 0.538, 0.9282, 0.3637], ["O", 0.322, 0.7491, 0.5986], ["O", 0.8851, 0.5662, 0.9288], ["O", 0.4998, 0.9475, 0.1452], ["Si", 0.3981, 0.5703, 0.0955], ["Si", 0.4568, 0.9745, 0.2689], ["O", 0.5044, 0.256, 0.8182], ["Ba", 0.4808, 0.4393, 0.5408], ["O", 0.9525, 0.4809, 0.6363], ["O", 0.9292, 0.8127, 0.6832], ["O", 0.267, 0.5361, 0.0963], ["Si", 0.7887, 0.3216, 0.0416], ["O", 0.7596, 0.8263, 0.9516], ["O", 0.7587, 0.7199, 0.5245], ["Si", 0.0278, 0.8482, 0.3105], ["Ba", 0.6688, 0.0827, 0.1481], ["Ba", 0.4673, 0.0392, 0.9133], ["Ba", 0.9421, 0.6311, 0.4847], ["O", 0.731, 0.52, 0.454], ["O", 0.3118, 0.5421, 0.6754], ["O", 0.0354, 0.2331, 0.4535], ["Ba", 0.2682, 0.3703, 0.8563], ["O", 0.0273, 0.9549, 0.3924], ["Ba", 0.2196, 0.1116, 0.7105], ["Ba", 0.8501, 0.3599, 0.4951], ["O", 0.5615, 0.6351, 0.5403], ["O", 0.6811, 0.0297, 0.9371], ["O", 0.8499, 0.9692, 0.8205], ["O", 0.145, 0.5287, 0.9215], ["O", 0.1412, 0.634, 0.5871], ["O", 0.499, 0.8421, 0.8359], ["O", 0.4601, 0.4705, 0.1534], ["Ba", 0.6488, 0.4785, 0.2528], ["Ba", 0.7046, 0.8091, 0.7063], ["O", 0.4124, 0.6822, 0.1604], ["O", 0.2224, 0.7206, 0.9815], ["O", 0.6398, 0.6788, 0.3468], ["Ba", 0.6912, 0.1254, 0.7344], ["O", 0.9075, 0.7997, 0.2911], ["O", 0.8663, 0.9921, 0.0398], ["Si", 0.9616, 0.9006, 0.7748], ["O", 0.2662, 0.0031, 0.547], ["Ba", 0.1555, 0.3977, 0.5846], ["Si", 0.6714, 0.6371, 0.4693], ["O", 0.7808, 0.0859, 0.3251], ["Si", 0.2743, 0.6267, 0.5806], ["O", 0.7526, 0.3931, 0.9302], ["O", 0.0725, 0.8927, 0.1941], ["Si", 0.2542, 0.1646, 0.0345], ["Ba", 0.5361, 0.3847, 0.9696], ["O", 0.2509, 0.0635, 0.9451], ["Ba", 0.7376, 0.8793, 0.3881], ["O", 0.6827, 0.5773, 0.0272], ["Ba", 0.2563, 0.8908, 0.1024], ["O", 0.2072, 0.3266, 0.3611], ["O", 0.0166, 0.8463, 0.8786], ["O", 0.8371, 0.2262, 0.6441], ["O", 0.5529, 0.244, 0.6104], ["O", 0.6905, 0.9772, 0.5917], ["Ba", 0.1351, 0.8516, 0.5577], ["Ba", 0.9143, 0.0695, 0.5425], ["Ba", 0.936, 0.7693, 0.0687], ["Ba", 0.6017, 0.1571, 0.4287], ["O", 0.6813, 0.2809, 0.0992], ["Ba", 0.9553, 0.0884, 0.2214], ["Si", 0.1756, 0.6075, 0.0225], ["O", 0.4547, 0.1056, 0.287], ["O", 0.231, 0.1133, 0.1524], ["O", 0.8883, 0.2445, 0.0175], ["Si", 0.459, 0.2218, 0.6993], ["Ba", 0.9227, 0.3478, 0.781], ["O", 0.1013, 0.7549, 0.3684], ["Ba", 0.0205, 0.6332, 0.7814], ["O", 0.1123, 0.2875, 0.755]]}, "structure_after_r2scan": {"lattice_angstrom": [[12.967, 0.486, 0.467], [0.486, 12.355, -0.018], [0.467, -0.018, 11.974]], "sites_fractional": [["O", 0.3245, 0.2074, 0.0452], ["Ba", 0.2269, 0.0722, 0.3412], ["O", 0.0425, 0.9859, 0.727], ["O", 0.9717, 0.2955, 0.3284], ["Ba", 0.021, 0.0418, 0.9725], ["Si", 0.0783, 0.348, 0.3573], ["O", 0.3527, 0.2889, 0.6911], ["Ba", 0.4536, 0.9217, 0.5918], ["O", 0.5094, 0.3399, 0.3638], ["O", 0.4432, 0.0907, 0.7218], ["Ba", 0.3939, 0.6904, 0.7828], ["O", 0.4562, 0.5718, 0.9486], ["Si", 0.7751, 0.946, 0.9269], ["O", 0.0447, 0.4639, 0.4237], ["O", 0.3541, 0.9203, 0.2446], ["Ba", 0.4221, 0.7403, 0.3562], ["Ba", 0.0499, 0.367, 0.0886], ["Ba", 0.5741, 0.7588, 0.0212], ["O", 0.8369, 0.4375, 0.1297], ["Ba", 0.3646, 0.309, 0.2356], ["O", 0.153, 0.2254, 0.939], ["O", 0.3253, 0.5696, 0.4425], ["Si", 0.8046, 0.52, 0.0197], ["Ba", 0.176, 0.5888, 0.301], ["O", 0.1031, 0.6453, 0.1068], ["O", 0.5174, 0.9324, 0.3649], ["O", 0.3211, 0.7464, 0.5742], ["O", 0.9, 0.5799, 0.9696], ["O", 0.5377, 0.9417, 0.1373], ["Si", 0.4031, 0.562, 0.0757], ["Si", 0.4636, 0.9757, 0.2507], ["O", 0.4963, 0.2569, 0.8395], ["Ba", 0.4785, 0.4368, 0.5503], ["O", 0.9634, 0.492, 0.6703], ["O", 0.9526, 0.8039, 0.6746], ["O", 0.2816, 0.5268, 0.0706], ["Si", 0.801, 0.327, 0.0643], ["O", 0.751, 0.8201, 0.935], ["O", 0.7575, 0.6817, 0.5254], ["Si", 0.0377, 0.8723, 0.3004], ["Ba", 0.6668, 0.0931, 0.1316], ["Ba", 0.4638, 0.0344, 0.9305], ["Ba", 0.9547, 0.66, 0.5104], ["O", 0.6689, 0.496, 0.4844], ["O", 0.3067, 0.5456, 0.6636], ["O", 0.145, 0.263, 0.4333], ["Ba", 0.3009, 0.3635, 0.892], ["O", 0.0336, 0.9812, 0.3829], ["Ba", 0.2282, 0.1048, 0.734], ["Ba", 0.8513, 0.4046, 0.5174], ["O", 0.5624, 0.6611, 0.6042], ["O", 0.6744, 0.03, 0.9122], ["O", 0.8494, 0.9627, 0.8065], ["O", 0.1383, 0.4997, 0.9354], ["O", 0.1503, 0.6423, 0.5603], ["O", 0.5056, 0.8397, 0.8367], ["O", 0.4644, 0.457, 0.1294], ["Ba", 0.6225, 0.4714, 0.2646], ["Ba", 0.6907, 0.7952, 0.7169], ["O", 0.3998, 0.6728, 0.1479], ["O", 0.2295, 0.6895, 0.9303], ["O", 0.6111, 0.6744, 0.3789], ["Ba", 0.7047, 0.1135, 0.704], ["O", 0.9376, 0.801, 0.3267], ["O", 0.8354, 0.9798, 0.0352], ["Si", 0.9646, 0.8943, 0.7701], ["O", 0.2638, 0.0073, 0.542], ["Ba", 0.1663, 0.4027, 0.5951], ["Si", 0.6491, 0.6288, 0.4999], ["O", 0.7436, 0.0727, 0.3149], ["Si", 0.2766, 0.6262, 0.5614], ["O", 0.7881, 0.4028, 0.9464], ["O", 0.0392, 0.9142, 0.1691], ["Si", 0.2182, 0.149, 0.0288], ["Ba", 0.5832, 0.4017, 0.944], ["O", 0.2443, 0.0277, 0.9698], ["Ba", 0.7237, 0.8734, 0.3937], ["O", 0.6926, 0.5783, 0.0502], ["Ba", 0.2353, 0.8416, 0.0988], ["O", 0.1553, 0.3812, 0.2498], ["O", 0.0026, 0.8392, 0.8848], ["O", 0.8499, 0.2431, 0.6442], ["O", 0.5537, 0.2434, 0.6215], ["O", 0.6573, 0.9535, 0.5844], ["Ba", 0.1442, 0.8616, 0.5478], ["Ba", 0.0063, 0.1343, 0.5587], ["Ba", 0.9205, 0.7688, 0.0816], ["Ba", 0.5734, 0.1493, 0.423], ["O", 0.6871, 0.3009, 0.1093], ["Ba", 0.9254, 0.1118, 0.2501], ["Si", 0.1836, 0.5952, 0.0073], ["O", 0.4453, 0.1083, 0.2627], ["O", 0.1379, 0.14, 0.1392], ["O", 0.8916, 0.2331, 0.0485], ["Si", 0.4613, 0.2202, 0.716], ["Ba", 0.946, 0.3316, 0.7958], ["O", 0.1472, 0.8023, 0.3213], ["Ba", 0.0381, 0.6319, 0.7972], ["O", 0.094, 0.2432, 0.6869]]}, "run_times": ["r²SCAN and HSE06 on the channel's crystal in our DFT code (4 atoms): 11 s on 16 vCPUs (Intel Xeon).", "melt and quench of the insulator on the channel with PET-MAD, 10 runs (278 atoms): 773 to 8,882 s each on 16 vCPUs (AMD EPYC, Intel Xeon).", "r²SCAN relaxation of the stack in our DFT code, 10 runs (368 atoms): 432 to 838 s each on 16 vCPUs (AMD EPYC).", "melt, quench and vibrations of the glass with PET-MAD, on its energy's gradient, 6 runs (99 atoms): 2,307 to 2,384 s each on 4 vCPUs (AMD EPYC).", "r²SCAN relaxation of the glass in our DFT code, 6 runs (99 atoms): 312 to 869 s each on 16 vCPUs (AMD EPYC, Intel Xeon).", "levels of the glass in our DFT code, once with HSE06 and twice with dielectric-dependent PBE0, 6 runs (99 atoms): 325 to 898 s each on 16 vCPUs (AMD EPYC, Intel Xeon)."]}